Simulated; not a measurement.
{"formula": "PON3F2", "space_group": "P-1", "property": "effective masses", "method": {"name": "r²SCAN+rVV10 without spin–orbit coupling or phonons, as the bare bands' conductivity masses, averaged over each edge's carriers at 300 K", "program": "The DFT code and BoltzTraP2 26.3.1"}, "notes": ["A carrier's mass is the harmonic mean over directions.", "The distance to the next band is the least at one k-point, among the states within 0.1 eV of the edge.", "A density-of-states mass gives the effective density of states at 300 K, and can lie under the conductivity mass where a band isn't parabolic.", "Values are capped at 50 mₑ. A heavier mass is only rough, and the interpolation's noise can make it far too light.", "Coordinates of k are in the reciprocal axes of the conventional cell.", "The remaining notes are on the crystal's structure and ground state.", "In a crystal of molecules, the gap in r²SCAN+rVV10 was typically 35 to 45% narrower than by G₀W₀ in our tests."], "caution": "Some of these results are doubtful; see the notes after them.", "structure": {"cell": {"a": 5.431, "b": 5.567, "c": 12.426, "alpha": 97.84, "beta": 91.48, "gamma": 90.07}, "sites": [["P", "2i", 0.1707, 0.2269, 0.4229], ["P", "2i", 0.2429, 0.8845, 0.9008], ["O", "2i", 0.0936, 0.7685, 0.5605], ["O", "2i", 0.2495, 0.1168, 0.9704], ["N", "2i", 0.2395, 0.3084, 0.7099], ["N", "2i", 0.2469, 0.6332, 0.9567], ["N", "2i", 0.2546, 0.6469, 0.0567], ["N", "2i", 0.2616, 0.6363, 0.1461], ["N", "2i", 0.2852, 0.2841, 0.6215], ["N", "2i", 0.3622, 0.2587, 0.5286], ["F", "2i", 0.0202, 0.846, 0.8214], ["F", "2i", 0.2651, -0.0037, 0.3545], ["F", "2i", 0.2654, 0.4165, 0.355], ["F", "2i", 0.4497, 0.8441, 0.8184]], "relaxed_in": "r²SCAN+rVV10", "starting_structure": "a measured one from the Crystallography Open Database"}, "values": {"electron_mass_mₑ": 15, "electron_masses_by_direction_mₑ": {"at 19° from the normal to the ab plane": 7.4, "at 22° from the normal to the bc plane": 23, "at 13° from b": 47}, "electron_density_of_states_mass_mₑ": 13, "effective_density_of_conduction_states_at_300_K_per_cm3": 1.2e+21, "conduction_bottom_at": "Γ", "distance_to_the_next_conduction_band_eV": 0.0, "hole_mass_mₑ": 8.7, "hole_masses_by_direction_mₑ": {"at 5° from b": 4.3, "at 5° from a": 9.3, "normal to the ab plane": "over 50"}, "hole_density_of_states_mass_mₑ": 9.0, "effective_density_of_valence_states_at_300_K_per_cm3": 6.8e+20, "valence_top_at": "zone-boundary point k = (0, 0, 0.5)", "distance_to_the_next_valence_band_eV": 0.01}, "ground_state": {"method": "r²SCAN+rVV10", "program": "dft", "energy_above_hull_meV_per_atom": 321, "magnetic_order": "none"}, "notes_on_the_results": {"notes": ["The valence band comes within 0.02 eV of its top at Γ too.", "Holes, whose edge lies at the zone-boundary point k = (0, 0, 0.5): 4.32 mₑ at 5° from b, 9.34 at 5° from a and 170 normal to the ab plane, with a harmonic mean of 8.71. Their band comes within 0.02 eV of that edge at Γ, where the gap counts as direct. Their density-of-states mass, with all bands and valleys, is 8.99 mₑ. At the edge's own wavevector, the next band lies 0.21 eV lower. Among the states within 0.1 eV of the edge, that vertical distance falls to about 0.01 eV.", "HSE06 puts the valence top at zone-boundary point k = (0.5, 0, 0), so the holes' masses may differ from these.", "The remaining notes are on the crystal's structure and ground state.", "Its volume ends 8% smaller than in the measured structure from which it began. The calculation leaves out thermal and zero-point expansion."], "on_the_method": {"known_error": "We have no test on crystals of molecules or on bands as narrow as its electrons' and holes', whose masses depend strongly on the functional, and whose real carriers often hop as small polarons."}}, "run_times": {"this_property": ["r²SCAN+rVV10 single point with band energies, 4 runs (28 atoms, 24 k-points): from 11 s (bands at 82 k-points) to 66 s (bands at 320 k-points) on 16 vCPUs, summing to 2.3 min.", "BoltzTraP2, band interpolation and Boltzmann transport (28 atoms, 10 bands, 346 irreducible k-points): 4 s on 4 vCPUs (AMD EPYC).", "Together these used 37 vCPU-minutes."]}}